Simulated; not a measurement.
{"film": "amorphous In–Ga oxide (In:Ga = 1:5)", "defect": "an oxygen vacancy", "method": "Plane-wave PAW DFT in VASP 6.6.1, with the potentials In_d, Ga_d_GW, Zn, O and H, at 450 eV, in a periodic amorphous cell of about 72 metal atoms, made self-consistent at the one k-point (¼, ¼, ¼). Each run begins with a rough one in PBEsol, which in a charged cell gives a BRMIX warning, as it starts from neutral atoms. Every run is a single point at a structure that r²SCAN relaxed in our DFT code, in a cell that a learned potential had quenched. A defect's structure is a minimum from a search about one site. It needn't be the lowest there, nor its charge the stable one. The cell has one defect for about 100 O, and a uniform background cancels any charge. Its O are matched to the perfect film's by the least movement, which also names any vacant site, and a distance from the defect is from the nearest of that site and its H. The O K edge is the absorption of X-rays by one O's 1s electron, in the dipole approximation, as the mean of three polarisations. The cell is made self-consistent, without spin, with a whole 1s electron or half of one taken from that O and from the cell, in the meta-GGA r²SCAN or LAK. With that density held, the empty levels are found at four special k-points. A line's energy is its level, plus the cost in total energy of the whole hole in the same functional, plus one constant for each method, which puts crystalline ZnO's highest peak at 537.6 eV, the median of seven published spectra, which span 1.1 eV. Lines are Gaussians, 1 eV wide at half height, and there are no vibrations or excitations of a second electron. Everything is for 528 to 548 eV. The edge is where the cross-section first reaches 0.25 Mb, the mean energy is weighted by it, and a peak is a maximum that stands out by 3% of the highest. An initial-state shift is the depth of r²SCAN's 1s level with no hole, less the mean in the perfect cell. For that, the levels of the half of the atoms that lie furthest from the defect are aligned with the perfect cell's. The O is the hydroxyl's, or at a vacancy the one within 4 Å whose level the vacancy changes most, up or down. It's compared with the O at the same site of the perfect film. A film's spectrum would be the mean over all its O. The initial-state shifts aren't corrected for the charged defect's periodic images or background. In, Ga and Zn count as bonded to O within 2.65, 2.35 and 2.5 Å, and to H within 2.45, 2.2 and 2.25, and H to O within 1.3.", "film's_making": "The film is modelled by 8 cubic, periodic and stoichiometric cells of 180 atoms, with no surface and no hydrogen of their own. A learned potential cooled each from a melt, at 10 K/ps from 1,900 to 700 K, at no pressure. r²SCAN relaxed the cells to zero pressure, though a cube keeps a shear stress of about 1 GPa, and aged them: it put a vacancy (neutral, and +2) or a proton at each O, or a hydride beside each metal atom, relaxed, undid that and relaxed again, and kept any form that was over 0.04 eV lower with no O–O or metal–metal bond. A wider search can still find lower ones. A sputtered or ALD film isn't made so, and its structure may differ.", "known_errors": "At three sites in r²SCAN with a whole hole, a 3×3×3 mesh in place of the four k-points changed the cross-section by 1% on average, and moved the edge and peaks by at most 0.1 eV, though a faint peak can come or go. No larger cell was tried, and no second code has repeated a spectrum.", "lab_check": "Six measured peaks of crystalline β-Ga₂O₃, In₂O₃ and Mg(OH)₂ were compared with our nearest ones. On the scale that we had fixed beforehand, from the highest peaks of ZnO and MgO, r²SCAN's with a whole hole were 1.0 eV off on average, or 30% of the peaks' spacing, which misses our bar of 15%. That matched different peaks of MgO, so after seeing the spectra we set the scale here on ZnO alone. On it the miss is 0.5 eV (15%) with a whole hole in either functional, which is no fresh test. Half a hole does as well on the oxides, but gives no separate first peak in the hydroxide. The heights weren't checked, and we found no measured spectrum of a film like these or of a defect.", "series": "O K edges: oxygen vacancies in amorphous In–Ga oxide (In:Ga = 1:5)", "cell": {"name": "cell 4, site 73", "atoms_with_no_defect": "In12 Ga60 O108", "side_Å": 13.06, "film's_density_g/cm³": 5.5}, "charge": "+2", "metals_about_the_vacant_site_in_the_perfect_film": "Ga3", "atoms_within_4_Å_of_the_defect_or_described_below,_by_their_numbers_in_this_cell,_xyz_in_Å": "the vacant site: 0.00 0.00 0.00; Ga 63: 0.61 -1.11 -0.55; O 118: 0.94 -0.29 1.13; O 135: -0.85 -0.26 -1.40; Ga 69: 1.49 1.51 0.73; Ga 51: -2.29 0.42 -0.46; O 147: 0.82 2.58 -0.63; O 168: -0.18 -2.76 -0.35; O 121: 2.22 -1.15 -1.43; O 114: -1.94 2.20 -0.23; O 80: 3.09 1.11 -0.07; Ga 17: 2.26 -1.41 2.08; Ga 12: 2.78 0.74 -1.93; O 130: -3.27 0.60 1.24; O 73: 1.27 2.32 2.40; O 173: 1.52 0.26 -3.31; O 123: 2.32 -2.85 0.91; In 6: -0.90 3.40 -1.62; O 74: -1.54 -2.68 2.39; Ga 26: -0.96 -3.71 1.01; In 10: -1.48 -0.93 -3.58; O 79: -3.75 -0.15 -1.37; Ga 45: -0.91 -3.39 -1.91", "about_this_form": ["This form is a minimum in r²SCAN, but not in HSE06. Relaxing it in HSE06 in our DFT code led to another structure, with a move of 0.6 Å and a formation energy about 0.1 eV lower. All values here, HSE06's included, are at r²SCAN's structure.", "The film doesn't go back once this defect is undone, so its changes include a lasting rearrangement."], "O": "atom 118", "is": "the most changed O within 4 Å", "neighbours_(and_how_many_O_each_metal_has)": "Ga at 1.90 Å (4 O), Ga at 1.93 Å (4 O), Ga at 1.97 Å (4 O)", "from_the_defect_Å": 1.5, "in_the_perfect_film": "Ga at 1.85 Å (4 O), Ga at 1.99 Å (5 O), In at 2.25 Å (6 O)", "moved_from_there_Å": 1.4, "initial-state_shift_in_r²SCAN_eV": 0.88, "of_which_the_change_from_the_perfect_film_eV": 1.53, "absorption_in_the_perfect_film": {"cross-section_in_Mb_at_every_0.5_eV_from_528_eV": {"r²SCAN, whole hole": "0.00 0.00 0.00 0.00 0.00 0.01 0.05 0.15 0.31 0.56 0.85 0.93 0.91 0.85 0.74 0.65 0.66 0.70 0.61 0.51 0.62 0.78 0.80 0.81 0.78 0.69 0.63 0.60 0.52 0.42 0.39 0.39 0.36 0.33 0.33 0.35 0.36 0.32 0.31 0.33 0.34", "r²SCAN, half a hole": "0.00 0.00 0.00 0.00 0.01 0.03 0.08 0.16 0.33 0.56 0.71 0.79 0.90 0.88 0.77 0.74 0.84 0.86 0.67 0.60 0.70 0.78 0.86 0.96 0.98 0.94 0.93 0.84 0.65 0.56 0.54 0.49 0.42 0.41 0.43 0.43 0.39 0.37 0.38 0.38 0.39", "LAK, whole hole": "0.00 0.00 0.00 0.00 0.00 0.02 0.06 0.17 0.35 0.61 0.83 0.84 0.84 0.84 0.77 0.68 0.63 0.62 0.53 0.47 0.59 0.74 0.76 0.77 0.73 0.67 0.64 0.63 0.53 0.42 0.39 0.37 0.35 0.32 0.33 0.35 0.34 0.31 0.31 0.33 0.34"}, "peaks_in_eV_(and_Mb)": {"r²SCAN, whole hole": "533.4 (0.94), 536.5 (0.70), 539.6 (0.81), 545.8 (0.36)", "r²SCAN, half a hole": "534.2 (0.91), 536.3 (0.88), 539.8 (0.98), 545.3 (0.44)", "LAK, whole hole": "533.2 (0.86), 539.5 (0.77), 545.6 (0.35)"}, "edge_eV": {"r²SCAN, whole hole": 531.83, "r²SCAN, half a hole": 531.79, "LAK, whole hole": 531.73}, "mean_energy_eV": {"r²SCAN, whole hole": 538.63, "r²SCAN, half a hole": 538.98, "LAK, whole hole": 538.62}}, "absorption_with_the_defect": {"cross-section_in_Mb_at_every_0.5_eV_from_528_eV": {"r²SCAN, whole hole": "0.00 0.00 0.00 0.00 0.00 0.00 0.00 0.01 0.03 0.14 0.42 0.74 1.01 1.17 1.30 1.28 1.03 0.86 0.84 0.90 0.86 0.76 0.70 0.69 0.66 0.61 0.49 0.38 0.30 0.26 0.27 0.27 0.27 0.29 0.34 0.37 0.38 0.37 0.33 0.30 0.29", "r²SCAN, half a hole": "0.00 0.00 0.00 0.00 0.00 0.00 0.00 0.01 0.06 0.20 0.36 0.53 0.67 0.82 1.10 1.33 1.28 1.11 1.08 1.08 1.11 1.08 0.98 0.95 0.95 0.86 0.72 0.54 0.40 0.37 0.37 0.33 0.32 0.37 0.41 0.43 0.44 0.41 0.35 0.32 0.35", "LAK, whole hole": "0.00 0.00 0.00 0.00 0.00 0.00 0.00 0.01 0.03 0.18 0.49 0.77 0.96 1.10 1.28 1.28 1.03 0.88 0.84 0.83 0.75 0.66 0.64 0.66 0.64 0.60 0.50 0.39 0.30 0.27 0.27 0.27 0.27 0.29 0.33 0.36 0.37 0.35 0.32 0.29 0.28"}, "peaks_in_eV_(and_Mb)": {"r²SCAN, whole hole": "535.2 (1.33), 537.5 (0.90), 546.0 (0.38)", "r²SCAN, half a hole": "535.6 (1.35), 545.9 (0.44)", "LAK, whole hole": "535.2 (1.33), 545.9 (0.37)"}, "edge_eV": {"r²SCAN, whole hole": 532.72, "r²SCAN, half a hole": 532.67, "LAK, whole hole": 532.63}, "mean_energy_eV": {"r²SCAN, whole hole": 538.47, "r²SCAN, half a hole": 538.91, "LAK, whole hole": 538.44}}, "change_from_the_perfect_film_eV": {"edge": {"r²SCAN, whole hole": 0.89, "r²SCAN, half a hole": 0.87, "LAK, whole hole": 0.9}, "mean energy": {"r²SCAN, whole hole": -0.16, "r²SCAN, half a hole": -0.07, "LAK, whole hole": -0.19}}, "run_times": ["r²SCAN ground state, with core levels and field gradients, in VASP, 2 runs (179 to 180 atoms): 605 to 686 s each on 16 vCPUs (Intel Xeon).", "r²SCAN single point with a core hole, and its absorption at that density, in VASP, 2 runs (179 to 180 atoms): 2,318 to 3,085 s each on 16 vCPUs (Intel Xeon).", "r²SCAN single point with half a core hole, and its absorption at that density, in VASP, 2 runs (179 to 180 atoms): 1,877 to 2,315 s each on 16 vCPUs (AMD EPYC).", "LAK single point with a core hole, and its absorption at that density, in VASP, 2 runs (179 to 180 atoms): 2,691 to 2,934 s each on 16 vCPUs (AMD EPYC, Intel Xeon).", "LAK ground state, with core levels and field gradients, in VASP, 2 runs (179 to 180 atoms): 755 to 778 s each on 16 vCPUs (Intel Xeon)."]}